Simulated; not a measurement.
{"formula": "Zn2Ge2AsP3", "space_group": "C2", "property": "point defect", "of": {"defect": "Zn vacancy"}, "method": {"name": "r²SCAN supercell at one k-point, searched from several starting structures in PBEsol, corrected for its size, and set against HSE06's band edges", "program": "VASP 6.6.1, with our DFT code for the band edges and the permittivity, and pydefect 0.10.1 for the correction", "known_error": "This sort of defect wasn't checked systematically, but donors' levels deeper than 0.1 eV were 0.4 eV from measured ones on average, and anion vacancies' 0.6 eV; formation energies were 0.5 eV off for Schottky and Frenkel pairs, nearly all in halides, and a like calculation of neutral oxygen vacancies was 0.8 eV off."}, "notes": ["Charges from +2 to −2 were calculated, in a supercell of 48 atoms whose images lie 10.2 Å apart. There, at one mean-value k-point, away from Γ, VASP relaxed 26 defect structures with PBEsol, and then, with r²SCAN, the best at each charge that the defect held. A relaxation stops, often at its first step in the second functional, once it is predicted to gain under 4 meV more in the first or 8 meV in the second, and that gain is counted. One that runs out of steps may have up to 50 meV left. The size correction (after Kumagai and Oba) uses a static permittivity of 12.6 to 13.0 by axis.", "At a charge of 0 or above, the vacancy's holes can bond the anions around it in many ways. So further starting structures brought those anions together, or moved one towards the empty site. The most promising new structures, if any, were also relaxed in r²SCAN, and count where it finds them clearly lower. A still lower one isn't ruled out.", "The remaining notes are on the crystal's structure and ground state.", "The gap in r²SCAN is typically 20 to 30% too narrow, by our tests."], "caution": "Some of these results are doubtful; see the notes after them.", "structure": {"cell": {"a": 12.142, "b": 5.493, "c": 5.511, "beta": 116.76}, "sites": [["Zn", "4c", 0.1291, 0, 0.8699], ["Ge", "4c", 0.1263, 0.5134, 0.381], ["As", "2a", 0, 0.2564, 0], ["P", "2b", 0, 0.7553, 0.5], ["P", "4c", 0.2501, 0.2594, 0.7441]], "relaxed_in": "r²SCAN", "starting_structure": "a calculated one from the Open Quantum Materials Database"}, "values": {"host_band_gap_eV": 1.8, "stable_charges": [0, -2], "further_charges_may_be_stable": true, "transition_levels": [{"charges": "0/-2", "above_valence_band_eV": 0.41, "below_conduction_band_eV": 1.39}], "formation_energy_with_fermi_level_at_valence_band_top_eV": {"0": 2.46, "-2": 3.28}, "formation_energy_with_fermi_level_in_mid_gap_eV": 1.48, "growth_for_these_energies": {"favours_the_defect": "most", "chemical_potentials_from_elements_at_0_K_eV": {"Zn": -0.72}, "in_equilibrium_with": ["solid ZnGeAs₂ from the Materials Project", "solid GeAs₂ from the Materials Project"]}, "opposite_growth": {"chemical_potentials_from_elements_at_0_K_eV": {"Zn": -0.11}, "in_equilibrium_with": ["elemental Ge", "solid ZnGeP₂ from the Materials Project", "solid Zn₃P₂ from the Materials Project"], "adds_to_formation_energy_eV": 0.61}}, "ground_state": {"method": "r²SCAN", "program": "our DFT code", "energy_above_hull_meV_per_atom": 4, "magnetic_order": "none"}, "notes_on_the_results": {"notes": ["Aligned by the mean electrostatic potential, HSE06's valence-band top lies 0.26 eV below r²SCAN's, and its conduction-band bottom 0.18 eV above r²SCAN's, whose gap is 1.36 eV with the supercell's settings. Unless it is said below, a deep level stays put while those edges move, so its depth changes by that edge's shift.", "The level (0/−2) takes more than one electron at once (negative U), and there the charge −1 lies 0.32 eV higher by a hydrogen-like estimate.", "At a charge of −2, its 3 nearest P (at first 2.36 Å away) move about 0.15 Å inwards, and its nearest As (at first 2.44 Å away) moves about 0.3 Å inwards. At a charge of 0, one As atom nearby moves 2.1 Å, into the empty site, and then has 3 P at 2.43 to 2.47 Å. At a charge of +2, one P atom nearby moves 2.3 Å, into the empty site, and then has 2 P at 2.29 Å and 1 As at 2.39 Å.", "These energies put the crystal 4 meV per atom above its competing phases of other formulas, which is within the functional's error, so it is taken as level with them, which narrows the chemical potentials' range or fixes them.", "At a charge of +2 the defect can capture an electron from the conduction-band bottom, which frees 1.41 eV. Its luminescence isn't settled, since its level (+2/+1) turns on whether one of its orbitals moves with a band edge, which is in doubt, so these numbers are only for information. The atoms then rearrange, by 23.5 amu^½ Å in mass-weighted distance, and give 0.32 eV to phonons, so the emission peaks at 1.09 eV. An atom moves by 1.5 Å or more, so that distance is too long if a like site lies nearer. By the forces that set off that motion, the phonons' mean energy is 17 meV, and so the Huang–Rhys factor is 18. That makes the band 0.17 eV wide at half its height in the cold, and 0.31 eV at 300 K. The two states' parabolas cross 0.95 eV up, which is the classical barrier to capture without light. Any error in HSE06's gap passes into these energies. This capture is at the level (+2/+1), 0.39 eV above the valence-band top and 1.41 eV below the conduction-band bottom. That isn't among the levels above, since the state at a charge of +1 misses being stable by 0.16 eV where it comes nearest. In that state, with one unpaired electron and 43% of the atoms' spin on two Ge, one As atom nearby moves 2.2 Å, into the empty site, and then has 3 P at 2.40 to 2.43 Å.", "The energy at a charge of +2 turns on whether one of its orbitals shifts with a band edge from r²SCAN to HSE06, so neither that nor its levels are settled. With the Fermi level at the valence-band top, Ge on Zn's site and a distant vacancy of Ge together cost 0.5 eV less, so there this vacancy may turn into such a pair. Whether a charge more positive than 0 is stable isn't known, since that turns on an energy that this method can't give.", "These numbers aren't settled, and are only for information. With the Fermi level at the valence-band top, the formation energy came out at 2.01 eV at a charge of +2 and 2.40 eV at +1. Counted from the valence-band top, the runs put the level (+2/0) at 0.23 eV.", "With the Fermi level less than 0.16 eV below the conduction-band bottom its energy is below zero, so it would form until it had pushed the Fermi level back.", "At a charge of 0 it has in effect become As on Zn's site beside a vacancy of As. At a charge of +2 it has in effect become P on Zn's site beside a vacancy of P. No barrier to that change was calculated, so a plain vacancy may persist, with other levels. Only the nearest neighbours are listed, so longer bonds may be left out."]}, "run_times": {"this_property": ["Our DFT code, r²SCAN single point (8 atoms, 60 k-points): 5 s on 4 vCPUs (AMD EPYC 9R45).", "Our DFT code, HSE06 single point with band energies (8 atoms, 5×5×5 k-mesh, bands at 4 k-points): 97 s on 16 vCPUs (AMD EPYC).", "Our DFT code, r²SCAN single point with band energies (8 atoms, 128 k-points, bands at 4 k-points): 7 s on 4 vCPUs (AMD EPYC 9R45).", "Our DFT code, r²SCAN DFPT Γ-point phonons, permittivity and Born charges with their ground state (8 atoms, 96 k-points, 384-point k-mesh for the density and further k-points of its own for the field's response): 97 s on 16 vCPUs (AMD EPYC).", "pydefect, finite-size charge corrections, 18 runs: 2 to 3 s each on 4 vCPUs (AMD EPYC), summing to 43 s.", "Its runs, timed or not, include those on the perfect crystal, and any on an element, but not those behind its hull of competing phases."]}}